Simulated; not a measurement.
{"formula": "BaPdAuBi2", "space_group": "P2_1/m", "property": "Mössbauer parameters", "of": {"nucleus": "197Au"}, "method": {"name": "r²SCAN+rVV10", "program": "dft", "known_error": "Those of linear gold(I) were 11 to 38% too small, and those of square-planar gold(III) up to 1.9 mm/s off, most of all where the measured one is near zero."}, "notes": ["Spin–orbit coupling is left out, which can move the gradients at and beside Au and Bi. In our tests it moved some heavy elements' by next to nothing, and Bi's in Bi₂Se₃ by over half.", "The line was fitted to shifts from −1.47 to +2.45 mm/s, so one outside that range may be further off."], "values": {"sites": {"Au": {"isomer_shift_mm_per_s": null, "quadrupole_splitting_mm_per_s": -0.71, "Vzz_1e21_V_per_m2": -6.58, "asymmetry": 0.27, "Vzz_axis": "along c (towards a neighbouring Bi)"}}}, "structure": {"cell": {"a": 4.949, "b": 4.832, "c": 11.431, "beta": 91.31}, "sites": [["Ba", "2e", 0.2332, 0.25, 0.2371], ["Pd", "2e", 0.8166, 0.25, 0.0025], ["Au", "2e", 0.2538, 0.25, 0.6458], ["Bi", "2e", 0.2989, 0.25, 0.8901], ["Bi", "2e", 0.7487, 0.25, 0.5019]], "relaxed_in": "r²SCAN+rVV10", "starting_structure": "a calculated one, made by putting other elements into a structure from the Materials Project or the Crystallography Open Database and relaxing it with the learned potential PET-OMat"}, "ground_state": {"method": "r²SCAN+rVV10", "program": "dft", "energy_above_hull_meV_per_atom": 39, "magnetic_order": "none"}, "notes_on_the_results": {"notes": ["The parameters are for atoms at rest. Velocities are for the γ ray of 77.3 keV. The splitting has the sign of eQVzz, for the ground level's tabulated quadrupole moment Q of +547 mb (Stone, IAEA, INDC(NDS)-0833, 2021).", "At Au the isomer shift comes out as +3.11 mm/s.", "By Löwdin's projections in the DFT code, Au's d orbitals hold 9.68 electrons, and dxy + dx²−y² − (dxz + dyz)/2 − dz² is +0.01, with z along the axis of Vzz. These counts move charge from anions to cations, so they compare only between sites with like neighbours, and to about 0.03 electron. A positive imbalance makes Vzz more positive, but uneven p orbitals, which aren't counted, often outweigh it.", "The isomer shift is against a source in Pt, from the density at the nucleus by a straight line that is fitted to the measured shifts of 12 sites. It misses those by nearly a fifth of their range, so the shift isn't given as a value."]}, "run_times": {"this_property": ["r²SCAN+rVV10 single point with electric field gradients (10 atoms, 1,440 k-points): 55 s on 16 vCPUs (Intel Xeon).", "r²SCAN+rVV10 single point with electric field gradients on a coarser k-mesh as a check (10 atoms, 648 k-points): 3.0 min on 4 vCPUs (Intel Xeon).", "r²SCAN+rVV10 single point (10 atoms, 294 k-points): 22 s on 16 vCPUs (AMD EPYC).", "Together these used 32 vCPU-minutes."]}}